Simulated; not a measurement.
{"formula": "ZnMnIn2F6", "space_group": "Fm-3m", "property": "electric field gradients and quadrupole couplings", "method": {"name": "r²SCAN+U (U = 1.7 eV on Mn)", "program": "dft", "known_error": "In our tests on 74 crystals, none a known magnet or with a U, 83 quadrupole couplings lay typically 10% from the measured ones, but small ones can be far off, and in four salts with nearly degenerate d orbitals Fe's Mössbauer splittings were mostly 1.6 to 3 times too large."}, "notes": ["The gradients are for atoms at rest. Vzz is the tensor's principal value of largest size. A coupling is the size of eQVzz/h, for the isotope's tabulated quadrupole moment Q (Stone, IAEA, INDC(NDS)-0833, 2021).", "Spin–orbit coupling is left out, which can move the gradients at and beside In. In our tests it moved some heavy elements' by next to nothing, and Bi's in Bi₂Se₃ by over half.", "The gradients are those of the magnetic state, whose order, uneven filling of the orbitals or slight distortion can give a site a gradient or an asymmetry that the structure's symmetry forbids. Where it makes a site's atoms differ, the largest is given. An NQR line leaves out the hyperfine field of that order, which would split it.", "The remaining notes are on the crystal's structure and ground state.", "In our tests on five chlorides and bromides, the gap in r²SCAN with a U was up to 1.5 eV too narrow. We have tested no fluoride, whose gap may be several eV too narrow.", "r²SCAN+U can choose the wrong magnetic order, or give one to a crystal that really has none."], "structure": {"cell": {"a": 8.356}, "sites": [["Zn", "4a", 0, 0, 0], ["Mn", "4b", 0.5, 0.5, 0.5], ["In", "8c", 0.25, 0.25, 0.25], ["F", "24e", 0.2451, 0, 0]], "relaxed_in": "r²SCAN+U (U = 1.7 eV on Mn)", "starting_structure": "a calculated one from the Alexandria database"}, "values": {"sites": {"Zn": {"Vzz_1e21_V_per_m2": 0.005, "asymmetry": 0.0, "isotope": "67Zn", "quadrupole_coupling_size_MHz": 0.015, "highest_NQR_line_MHz": 0.004}, "Mn": {"Vzz_1e21_V_per_m2": 0.011, "asymmetry": 0.0, "isotope": "55Mn", "quadrupole_coupling_size_MHz": 0.089, "highest_NQR_line_MHz": 0.027}, "In": {"Vzz_1e21_V_per_m2": 0.0}, "F": {"Vzz_1e21_V_per_m2": 7.33, "asymmetry": 0.0, "Vzz_axis": "along ⟨100⟩ (along its bonds to Mn and Zn)"}}}, "ground_state": {"method": "r²SCAN+U", "program": "dft", "energy_above_hull_meV_per_atom": 62, "magnetic_order": "antiferromagnetic"}, "notes_on_the_results": {"notes": ["Among the atoms of F, Vzz lies along 3 different directions.", "By Löwdin's projections, F's p orbital along the axis of Vzz holds 1.87 electrons, and the two across it 1.92 each on average. These counts move charge from anions to cations, so they compare only between sites with like neighbours, and to about 0.03 electron. In our tests an imbalance of under 0.2 electron followed the gradient poorly."]}, "run_times": {"this_property": ["r²SCAN+U single point with electric field gradients (20 atoms, 216 k-points, spin-polarised): 27 s on 16 vCPUs (AMD EPYC).", "r²SCAN+U single point (20 atoms, 216 k-points, spin-polarised): 36 s on 16 vCPUs (AMD EPYC).", "Together these used 17 vCPU-minutes."]}}